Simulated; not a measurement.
{"material": "amorphous SiO₂/largely crystalline HfO₂ with an oxide layer of 75% Pb and 25% Sr", "family": "dipole layers between amorphous silica and largely crystalline hafnia", "design": {"dopant": "Pb", "codopant": "Sr", "share": 25}, "added_cations_1e14_per_cm2": {"Pb": 5.44, "Sr": 1.81}, "method": "Learned potentials made this structure. NEP89 quenched the two films, and PET-MAD relaxed them, and then, with every mass set to 25 u, melted the middle of the stack at 5000 K, held it at 3200 K for 4.5 ps, cooled it to 1400 K in 9 ps and then to 100 K, and relaxed it. r²SCAN at 500 eV (PAW, Γ point, dipole correction) then relaxed it for up to 12 steps, towards 0.12 eV/Å. Atoms tagged 0 stayed where the potentials put them, and those tagged 2 moved as one body. The undoped stacks' and crystalline oxides' values were calculated beforehand in the DFT code, with the same PAW files. A threshold shift is the vacuum step of a blank, which is the same stack with a layer of HfO₂, less this stack's.", "check_against_measurements": "This method missed its check: for six elements, differences between mean shifts were 0.32 V off, where 0.25 was allowed and predicting no change gives 0.44. That supports a large change's direction, and not its size. The other quantities are unchecked. No measured shift was compared for Pb. Measured with Sr alone, in other stacks: the most negative of five caps of unknown dose (Kirsch et al., Applied Physics Letters, 2008), whose shifts were 0.25 to 0.6 V in size (Sivasubramani et al., VLSI Symposium 2007).", "limits": "There is no silicon channel, gate metal or fixed charge, and the layer was put at the interface by hand. The potentials have no explicit long-range electrostatics. PET-MAD's energies favour large dipoles more than r²SCAN's do, so it probably exaggerates differences between layers. The slab's free faces can set its gap. The melt's height is fixed by an assumed volume for each oxide, which the added thickness mostly repeats.", "note": "This is one small glass. Its step scatters from glass to glass by 0.6 to 1.2 V, depending on the layer, so only the mean of many is a prediction. A state's shares are as the DFT code divides it among the atoms, and another division would give other shares.", "zero_of_the_shifts": "The blank only adds HfO₂ to HfO₂, which should shift nothing, yet its vacuum step lies 0.26 ± 0.05 V from that of the stack with no layer, for an unknown cause. So the zero of these shifts is unsure by about that much, and those from the blank were mostly more negative than the measured ones.", "threshold_shift_of_all_cells_V": {"mean": -1.01, "standard_error": 0.082, "cells": 128, "mean_from_the_stack_with_no_layer": -0.745}, "r2SCAN": {"vacuum_step_hafnia_less_silica_eV": 0.601, "slab_gap_eV": 2.671, "highest_filled_state_shares": {"O": 0.96, "Si": 0.0, "Hf": 0.04, "Pb": 0.0, "Sr": 0.0}, "lowest_empty_state_shares": {"O": 0.43, "Si": 0.04, "Hf": 0.03, "Pb": 0.5, "Sr": 0.0}, "threshold_shift_V": -2.101, "largest_force_left_eV_per_angstrom": 0.067, "dopants": {"Pb": {"effective_coordination_number": 3.08, "oxygen_bond_angstrom": 2.294, "share_of_its_oxygens_on_Si": 0.29, "share_of_its_oxygens_on_Hf": 0.76}, "Sr": {"effective_coordination_number": 6.57, "oxygen_bond_angstrom": 2.642, "share_of_its_oxygens_on_Si": 0.24, "share_of_its_oxygens_on_Hf": 0.82}}, "Si_O_Si_bridges": 44, "oxygens_on_one_Si": 8, "O_O_bonds": 0}, "structure_from_the_learned_potentials": {"cell_angstrom": [10.5, 10.5, 30.0], "elements": "O Si O O O O Si O O O Si O O O Si O O Si O Si O Si O O O Si O Si Si O Si Si O O O O Si O O O O O Si O O O O O Si Si Si Si O O O O O O O O Si O O Si Si Si O O Si O Si O O Hf O Hf Hf Hf Hf O Hf O Hf Hf O O Hf O Hf O Hf O Hf O O Hf O O O Hf O Hf O O O O O O O O O O Hf O O O O O O O O O O O Hf Hf Hf O Hf O O Hf O O O O Hf O Hf O Hf O O O O Pb Pb O O O Pb Pb Pb O O Sr O O Sr Pb", "tags": "0101000010011010010001010111010000100011110111101101010110111110100100111122112212211212121122221111122122211221212221111222122111121211122221211111111111111111", "positions_angstrom": [[2.121, 7.28, 5.432], [5.857, 8.577, 10.131], [10.264, 1.556, 8.167], [5.995, 3.741, 19.447], [2.691, 8.242, 7.921], [8.355, 8.876, 6.986], [4.831, 10.38, 6.316], [0.05, 10.174, 6.206], [7.251, 0.324, 13.193], [6.27, 8.581, 8.554], [0.687, 0.964, 6.943], [1.531, 7.273, 10.058], [1.597, 2.344, 9.904], [10.127, 7.461, 5.803], [0.862, 6.642, 11.352], [0.096, 8.623, 8.219], [5.405, 4.219, 6.582], [5.477, 5.551, 10.384], [1.073, 3.748, 7.772], [0.381, 2.865, 8.926], [3.674, 9.359, 5.737], [9.391, 2.42, 11.373], [3.021, 3.514, 5.909], [5.901, 7.078, 10.767], [0.8, 4.905, 5.448], [5.836, 1.126, 13.37], [2.801, 2.973, 12.152], [0.269, 4.34, 17.576], [0.868, 6.426, 6.016], [5.985, 2.591, 12.682], [1.425, 3.586, 6.196], [3.498, 0.993, 8.538], [4.831, 1.484, 5.841], [4.603, 10.494, 7.908], [6.942, 9.501, 10.9], [6.742, 6.724, 6.824], [9.913, 8.779, 6.756], [4.023, 2.496, 8.14], [3.857, 1.046, 10.098], [1.558, 5.228, 11.707], [9.068, 9.103, 12.414], [8.484, 3.318, 12.351], [6.857, 8.356, 7.068], [4.03, 5.104, 10.94], [3.558, 5.11, 13.523], [9.717, 3.273, 9.999], [6.575, 4.579, 11.058], [1.055, 6.288, 7.634], [3.043, 4.598, 12.1], [6.957, 3.899, 12.493], [1.317, 7.613, 8.524], [9.726, 7.659, 12.735], [0.813, 2.128, 5.793], [0.933, 7.745, 12.588], [2.126, 0.716, 7.686], [4.702, 0.285, 12.568], [2.25, 0.352, 11.761], [6.137, 9.443, 6.072], [8.704, 0.962, 11.11], [9.717, 6.623, 11.41], [3.803, 10.473, 11.284], [0.3, 2.099, 12.144], [5.377, 1.259, 14.897], [5.452, 5.758, 7.195], [8.003, 10.21, 11.882], [3.242, 7.932, 6.404], [4.287, 6.706, 6.588], [4.349, 9.095, 10.605], [4.372, 2.923, 6.597], [5.309, 5.519, 8.802], [1.768, 1.916, 11.463], [8.964, 2.28, 19.924], [4.257, 9.953, 20.897], [8.01, 3.757, 19.182], [2.536, 3.409, 22.547], [4.286, 4.824, 23.033], [5.898, 7.707, 17.368], [9.483, 0.518, 20.42], [4.286, 10.071, 23.046], [6.04, 5.936, 22.753], [8.72, 9.318, 17.067], [9.535, 3.406, 22.551], [0.786, 4.821, 23.033], [2.452, 9.545, 20.076], [3.769, 4.871, 18.484], [2.536, 0.684, 22.75], [1.276, 7.503, 17.631], [4.285, 8.697, 24.518], [1.154, 0.784, 17.669], [7.782, 3.448, 24.506], [6.142, 9.216, 20.211], [7.23, 8.937, 18.44], [9.537, 2.155, 24.135], [2.535, 8.658, 22.563], [4.282, 3.452, 24.504], [0.787, 10.069, 23.046], [9.454, 6.98, 14.132], [4.682, 2.441, 17.149], [5.748, 0.51, 19.065], [5.372, 4.334, 17.568], [2.373, 0.841, 16.065], [7.788, 4.821, 23.036], [0.786, 6.256, 24.564], [5.051, 7.662, 19.336], [4.286, 1.012, 24.563], [6.033, 3.411, 22.549], [6.034, 8.659, 22.563], [0.913, 4.962, 20.877], [1.875, 9.352, 18.06], [0.787, 1.011, 24.565], [0.789, 3.45, 24.504], [9.834, 10.47, 18.564], [2.536, 7.402, 24.142], [4.257, 5.221, 20.971], [7.792, 6.255, 24.567], [9.536, 0.678, 22.755], [6.038, 0.684, 22.753], [10.396, 4.58, 16.009], [4.863, 9.296, 16.78], [2.096, 7.488, 19.654], [9.867, 7.666, 17.473], [9.537, 5.934, 22.749], [9.534, 8.655, 22.562], [4.286, 6.257, 24.562], [6.05, 5.963, 20.262], [7.785, 10.069, 23.048], [6.036, 2.159, 24.134], [1.84, 7.567, 15.745], [2.51, 5.573, 19.988], [7.852, 4.999, 20.817], [7.43, 3.468, 17.129], [2.537, 2.16, 24.132], [7.238, 7.496, 20.698], [2.535, 5.936, 22.748], [5.365, 5.96, 16.18], [7.57, 0.512, 16.603], [5.634, 0.579, 17.118], [7.786, 1.01, 24.568], [9.538, 7.402, 24.142], [0.786, 8.697, 24.518], [6.038, 7.404, 24.144], [6.735, 5.88, 18.316], [7.781, 8.696, 24.52], [10.318, 10.314, 16.076], [0.61, 2.758, 17.703], [1.118, 5.798, 14.533], [5.283, 6.521, 14.016], [7.818, 10.173, 20.937], [6.857, 4.888, 13.752], [2.384, 0.939, 19.277], [1.498, 9.691, 14.719], [9.42, 6.866, 20.522], [8.618, 2.203, 15.696], [0.733, 10.061, 20.941], [7.439, 8.052, 16.089], [4.405, 2.111, 20.361], [1.398, 5.446, 18.029], [9.476, 4.846, 18.408], [8.274, 5.799, 16.013], [3.454, 2.559, 15.277]]}, "structure_after_r2SCAN": {"cell_angstrom": [10.5, 10.5, 30.0], "elements": "O Si O O O O Si O O O Si O O O Si O O Si O Si O Si O O O Si O Si Si O Si Si O O O O Si O O O O O Si O O O O O Si Si Si Si O O O O O O O O Si O O Si Si Si O O Si O Si O O Hf O Hf Hf Hf Hf O Hf O Hf Hf O O Hf O Hf O Hf O Hf O O Hf O O O Hf O Hf O O O O O O O O O O Hf O O O O O O O O O O O Hf Hf Hf O Hf O O Hf O O O O Hf O Hf O Hf O O O O Pb Pb O O O Pb Pb Pb O O Sr O O Sr Pb", "tags": "0101000010011010010001010111010000100011110111101101010110111110100100111122112212211212121122221111122122211221212221111222122111121211122221211111111111111111", "positions_angstrom": [[2.121, 7.28, 5.432], [5.837, 8.631, 10.139], [10.264, 1.556, 8.167], [5.802, 3.897, 19.586], [2.691, 8.242, 7.921], [8.355, 8.876, 6.986], [4.831, 10.38, 6.316], [0.05, 10.174, 6.206], [7.172, 0.368, 13.249], [6.27, 8.581, 8.554], [0.687, 0.964, 6.943], [1.49, 7.275, 10.061], [1.587, 2.354, 9.902], [10.127, 7.461, 5.803], [0.843, 6.743, 11.421], [0.096, 8.623, 8.219], [5.405, 4.219, 6.582], [5.416, 5.605, 10.4], [1.073, 3.748, 7.772], [0.381, 2.865, 8.926], [3.674, 9.359, 5.737], [9.348, 2.507, 11.383], [3.021, 3.514, 5.909], [5.866, 7.128, 10.751], [0.8, 4.905, 5.448], [5.773, 1.201, 13.448], [2.765, 3.056, 12.134], [0.114, 4.574, 17.713], [0.868, 6.426, 6.016], [5.991, 2.68, 12.813], [1.425, 3.586, 6.196], [3.498, 0.993, 8.538], [4.831, 1.484, 5.841], [4.603, 10.494, 7.908], [6.91, 9.578, 10.899], [6.742, 6.724, 6.824], [9.913, 8.779, 6.756], [4.023, 2.496, 8.14], [3.858, 1.074, 10.086], [1.533, 5.345, 11.832], [9.015, 9.207, 12.431], [8.46, 3.447, 12.335], [6.857, 8.356, 7.068], [3.942, 5.214, 10.928], [3.605, 5.121, 13.557], [9.706, 3.303, 9.975], [6.475, 4.632, 11.123], [1.055, 6.288, 7.634], [3.018, 4.681, 12.142], [6.931, 3.995, 12.561], [1.317, 7.613, 8.524], [9.733, 7.804, 12.793], [0.813, 2.128, 5.793], [0.931, 7.914, 12.588], [2.126, 0.716, 7.686], [4.684, 0.391, 12.556], [2.231, 0.423, 11.761], [6.137, 9.443, 6.072], [8.622, 1.062, 11.152], [9.701, 6.719, 11.507], [3.782, 10.535, 11.301], [0.262, 2.169, 12.138], [5.221, 1.292, 14.946], [5.452, 5.758, 7.195], [7.932, 10.302, 11.923], [3.242, 7.932, 6.404], [4.287, 6.706, 6.588], [4.326, 9.151, 10.616], [4.372, 2.923, 6.597], [5.309, 5.519, 8.802], [1.736, 1.981, 11.48], [8.761, 2.532, 20.076], [4.024, 10.157, 21.099], [7.822, 4.023, 19.354], [2.271, 3.617, 22.748], [4.021, 5.031, 23.234], [5.75, 7.871, 17.54], [9.226, 0.774, 20.648], [4.021, 10.278, 23.247], [5.775, 6.143, 22.953], [8.529, 9.526, 17.303], [9.27, 3.614, 22.752], [0.521, 5.029, 23.234], [2.199, 9.748, 20.349], [3.594, 5.042, 18.656], [2.271, 0.891, 22.951], [1.093, 7.728, 17.889], [4.02, 8.905, 24.719], [0.946, 1.0, 17.925], [7.517, 3.656, 24.706], [5.898, 9.413, 20.396], [7.027, 9.121, 18.636], [9.272, 2.363, 24.335], [2.27, 8.865, 22.764], [4.018, 3.659, 24.704], [0.522, 10.277, 23.247], [9.496, 7.189, 14.231], [4.514, 2.632, 17.148], [5.455, 0.673, 19.186], [5.18, 4.496, 17.719], [2.214, 0.977, 16.324], [7.523, 5.029, 23.237], [0.521, 6.463, 24.764], [4.84, 7.844, 19.494], [4.022, 1.22, 24.764], [5.768, 3.619, 22.75], [5.769, 8.866, 22.764], [0.664, 5.176, 21.06], [1.649, 9.572, 18.34], [0.522, 1.219, 24.765], [0.524, 3.658, 24.704], [9.604, 10.711, 18.789], [2.271, 7.61, 24.343], [4.018, 5.384, 21.161], [7.527, 6.463, 24.767], [9.271, 0.886, 22.956], [5.773, 0.892, 22.953], [10.36, 4.87, 16.129], [4.691, 9.422, 16.899], [1.898, 7.683, 19.912], [9.698, 7.894, 17.694], [9.272, 6.141, 22.949], [9.269, 8.863, 22.762], [4.021, 6.464, 24.763], [5.797, 6.153, 20.438], [7.52, 10.277, 23.249], [5.772, 2.367, 24.334], [1.661, 7.85, 16.003], [2.274, 5.75, 20.19], [7.612, 5.22, 21.0], [7.244, 3.659, 17.291], [2.272, 2.368, 24.333], [6.987, 7.7, 20.89], [2.27, 6.143, 22.948], [5.242, 6.114, 16.301], [7.34, 0.688, 16.776], [5.393, 0.725, 17.25], [7.522, 1.218, 24.769], [9.273, 7.609, 24.343], [0.521, 8.904, 24.719], [5.773, 7.612, 24.344], [6.532, 6.051, 18.499], [7.516, 8.903, 24.72], [10.108, 10.552, 16.304], [0.413, 2.982, 17.832], [1.118, 6.08, 14.727], [5.236, 6.598, 14.124], [7.554, 10.415, 21.116], [6.855, 5.01, 13.803], [2.127, 1.178, 19.544], [1.269, 9.915, 14.96], [9.182, 7.159, 20.774], [8.45, 2.367, 15.932], [0.453, 10.268, 21.148], [7.309, 8.22, 16.28], [4.196, 2.334, 20.606], [1.218, 5.662, 18.252], [9.266, 5.065, 18.456], [8.182, 5.992, 16.166], [3.28, 2.616, 15.31]]}, "run_times": ["melt and quench of 2 cells with the learned potential PET-MAD, 64 runs (160 atoms): 2,044 to 4,398 s each on 4 vCPUs (AMD EPYC, Intel Xeon).", "r²SCAN relaxation, 128 runs (160 atoms): 132 to 1,260 s each on 16 vCPUs (AMD EPYC, Intel Xeon).", "HSE06 single point, 4 runs (160 atoms): 402 to 963 s each on 16 vCPUs (AMD EPYC, Intel Xeon)."]}